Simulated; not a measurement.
{"formula": "CoNiPd14", "space_group": "Amm2", "property": "relaxed structure and formation energy", "method": {"name": "r²SCAN", "program": "dft", "known_error": "On magnetic metals in our tests, it missed measured formation enthalpies by 0.08 eV per atom and volumes by 2% on average. Its competing phases and elements may have used any of our builds. Put on one zero, their energies agreed within 0.13 meV per atom in nine of ten, but about one magnetic run in fifty ended in another state."}, "notes": ["A learned potential took the relaxation's first steps, and DFT finished it. No distortion of lower symmetry was looked for, except any that an order of spins or orbitals brings, so the crystal may be unstable against one.", "The hull is built from a list of measured and predicted phases of these elements, in the same method. Most of those were relaxed by a learned potential and then loosely by DFT, which in a few left the potential's cell as it was.", "In our tests the cohesive energies of 22 transition metals missed by 0.4 eV per atom on average, and a compound carries its elements' errors in proportion.", "The states at the Fermi level are averaged over about 0.1 eV.", "A label such as Pd1 counts that element's sites, in the structure's order.", "The formation energy is relative to ferromagnetic fcc Co (lower in r²SCAN than its usual form), ferromagnetic fcc Ni and fcc Pd (ferromagnetic in r²SCAN, unlike the real metal; the moments lower that metal by about 10 meV per Pd atom).", "Our list of phases has no other structure of this formula, so none was compared.", "r²SCAN puts the magnetic metals Cr, Fe and Co too low in energy beside many of their compounds, so one that has been made can seem unstable, most of all where that element is among its competing phases. In our tests, the formation energies of CoSb, Co₂P, Zr₂Co, HfCo₂, FeGe, FeSi and Cr₃Si lay about 0.1 to 0.2 eV per atom above measured ones, but those of Pt's alloys with Cr or Fe (CrPt₃, FePt, FePt₃ and Fe₃Pt) lay about as far below.", "r²SCAN can give a metal moments that are too large, or that the real one lacks, and can choose the wrong order."], "structure": {"cell": {"a": 8.971, "b": 5.495, "c": 9.481}, "sites": [["Co", "2a", 0, 0, 0], ["Ni", "2a", 0, 0, 0.5026], ["Pd", "2b", 0.5, 0, 0.334], ["Pd", "2b", 0.5, 0, 0.8341], ["Pd", "4c", 0.2464, 0, 0.165], ["Pd", "4c", 0.2478, 0, 0.6654], ["Pd", "4d", 0, 0.249, 0.7437], ["Pd", "4e", 0.5, 0.2501, 0.0828], ["Pd", "8f", 0.2388, 0.2493, 0.9182]], "relaxed_in": "r²SCAN", "before_relaxation": {"source": "a calculated one from the Alexandria database", "space_group": "Amm2", "cell": {"a": 9.062, "b": 5.554, "c": 9.558}, "sites": [["Co", "2a", 0, 0, 0], ["Ni", "2a", 0, 0, 0.4985], ["Pd", "2b", 0.5, 0, 0.3359], ["Pd", "2b", 0.5, 0, 0.8358], ["Pd", "4c", 0.2466, 0, 0.1658], ["Pd", "4c", 0.2476, 0, 0.666], ["Pd", "4d", 0, 0.2497, 0.7448], ["Pd", "4e", 0.5, 0.25, 0.0848], ["Pd", "8f", 0.2386, 0.2494, 0.9192]]}}, "values": {"formation_energy_eV_per_atom": 0.015, "energy_above_hull_meV_per_atom": 33, "cohesive_energy_eV_per_atom": 4.16, "band_gap_eV": 0.0, "states_at_fermi_level_per_eV_per_atom": 1.06, "unenhanced_sommerfeld_coefficient_mJ_per_K2_per_mol_of_atoms": 2.5, "density_g_per_cm3": 11.42, "volume_Å3_per_atom": 14.61, "magnetic_order": "ferromagnetic", "kind_of_order_is_decided_in_this_method": true, "net_moment_μB_per_formula_unit": 8.25, "dimensions_of_bonding": 3, "is_polar": true, "nearest_neighbours_Å": {"Co–Pd": 2.66, "Ni–Pd": 2.66, "Pd–Pd": 2.71}, "neighbours": {"Co": "10 Pd at 2.66 to 2.79 Å and 2 Ni at 2.75 Å [anticuboctahedron]", "Ni": "10 Pd at 2.66 to 2.82 Å and 2 Co at 2.75 Å [anticuboctahedron]", "Pd1, Pd2 and Pd6": "12 Pd at 2.73 to 2.83 Å [anticuboctahedron]", "Pd3": "1 Co at 2.71 Å and 11 Pd at 2.71 to 2.78 Å [cuboctahedron]", "Pd4": "1 Ni at 2.71 Å and 11 Pd at 2.71 to 2.77 Å [cuboctahedron]", "Pd5": "2 Ni at 2.66 and 2.82 Å, 2 Co at 2.69 and 2.79 Å and 8 Pd (6 at 2.71, 1 at 2.74 and 1 at 2.76 Å) [anticuboctahedron]", "Pd7": "1 Co at 2.66 Å, 1 Ni at 2.67 Å and 10 Pd at 2.71 to 2.83 Å [cuboctahedron]"}, "lowest_mixture_of_other_formulas": [{"formula": "CoPd8", "space_group": "I4/mmm", "share_of_atoms": 0.562, "formation_energy_eV_per_atom": -0.021, "structure_is_from": "OQMD"}, {"formula": "NiPd3", "space_group": "P4/mmm", "share_of_atoms": 0.25, "formation_energy_eV_per_atom": -0.023, "structure_is_by_analogy": true}, {"formula": "Pd", "share_of_atoms": 0.188}], "energy_above_that_mixture_meV_per_atom": 33}, "run_times": {"relaxation_and_ground_state": ["The learned potential PET-OMat, first guess at the structure, which DFT may not use (16 atoms): 16 s on 4 vCPUs (Intel Xeon).", "r²SCAN single point, 2 runs (16 atoms): 44 s (144 k-points, light settings) and 68 s (48 k-points, spin-polarised) on 4 vCPUs (Intel Xeon).", "r²SCAN single point, 20 runs (spin-polarised): from 29 s (16 atoms, 144 k-points, light settings) to 23 min (64 atoms, 240 k-points) on 16 vCPUs (Intel Xeon), summing to 76 min.", "r²SCAN relaxation, 4 runs (spin-polarised): from 58 s (16 atoms, 180 k-points, 5 steps) to 20 min (64 atoms, 48 k-points, 6 steps) on 16 vCPUs (Intel Xeon), summing to 31 min.", "r²SCAN relaxation (64 atoms, 240 k-points, spin-polarised, 4 steps): 21 min on 32 vCPUs (Intel Xeon).", "r²SCAN single point with band energies (16 atoms, 960 k-points, bands at 188 k-points, spin-polarised): 4.5 min on 16 vCPUs (Intel Xeon).", "Together these used 41 vCPU-hours."]}}